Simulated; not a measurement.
{"formula": "MnGa", "space_group": "P4/mmm", "property": "magnetic moments under pressure", "method": {"name": "r²SCAN, from cells of slightly less and more volume with the shape and atoms relaxed, at 0 K", "program": "dft", "known_error": "In our tests of r²SCAN on three strongly magnetic metals, the net moment's fall with pressure was within 12% of the measured one in two of them, but three times too small in YFe₂, and in 29 crystals whose d ln m/d ln V was 1 or more, another meta-GGA found no magnetic order in half, and typically differed by a factor of two in the rest."}, "notes": ["r²SCAN can give V, Cr or Mn moments that are too large, or that the real metal lacks, and may then make it far too soft. In one test, on ten metals in which a third or more of the atoms were of those elements and had at least 1 μB, three bulk moduli were 24 to 43% below the measured ones, and the rest within 18%.", "The remaining notes are on the crystal's structure and ground state.", "r²SCAN can give a metal moments that are too large, or that the real one lacks, and can choose the wrong order.", "r²SCAN's large moments on Mn made several metals' volumes over 5% too large in our tests."], "caution": "The crystal's structure or ground state is in some doubt; see the notes after the results.", "values": {"log_moment_slope_with_log_volume": 0.74, "hydrostatic_bulk_modulus_GPa": 100}, "structure": {"cell": {"a": 2.78, "c": 3.654}, "sites": [["Mn", "1a", 0, 0, 0], ["Ga", "1d", 0.5, 0.5, 0.5]], "relaxed_in": "r²SCAN", "starting_structure": "a calculated one from the Materials Project"}, "ground_state": {"method": "r²SCAN", "program": "dft", "energy_above_hull_meV_per_atom": 0, "magnetic_order": "antiferromagnetic"}, "notes_on_the_results": {"notes": ["With 2% less and more volume (steps of 0.02 in ln V), and the shape and atoms relaxed, in the same magnetic order, the pressure changes by +2.10 and −1.91 GPa, which is a bulk modulus of 100 GPa. Each 1% of volume changes a by 0.31% and c by 0.38%.", "The integral of the spin density's size, which is 1.88 μB per atom, changes by −1.50% when squeezed and by +1.45% when stretched, so d ln m/d ln V is 0.74.", "The remaining notes are on the crystal's structure and ground state.", "Against the structure on which the magnetic orders were first compared, the lowest one's relaxation strains the crystal by up to 3.6%."]}, "run_times": {"this_property": ["r²SCAN relaxation in a fixed cell, 7 runs (4 atoms, 3,888 k-points, spin-polarised, 1 step): 16 to 28 s each on 16 vCPUs, summing to 2.3 min."]}}